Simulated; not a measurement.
{"formula": "RbLi2(BH4)3", "space_group": "P6_222", "property": "orbital make-up of the electronic states", "method": {"name": "r²SCAN, with Löwdin's projections of the states", "program": "our DFT code", "known_error": "In our tests on 61 crystals, our DFT code and VASP agreed within 0.05 eV on a centre and 1 point on a share nine times in ten, but another choice of orbitals often changes a share by 10 to 60% of itself, and typically moves a centre by 0.1 eV, or by 0.3 for an early metal's d and 0.7 for a metal's p."}, "notes": ["Our DFT code projects the states on free atoms' orbitals, made orthogonal by Löwdin's method, and our own script averages over energy, so counts and shares are approximate.", "A shell's centre is the mean energy of the middle 80% of its filled states, over all its element's atoms, and its marks are the means around their 10% and 90% points. Its count includes its share of the bonds, so a formally empty shell has one too.", "Energies are from the valence-band top, and states are counted down to −12 eV, or −17 for Rb 4p and B 2p. A shell may have gaps between its marks, so its centre is a mean and needn't be a level. Weight in a distant band can pull a mark far out, and the centre too.", "The shares of the highest filled and the lowest empty state are means over any states that are degenerate with them. Those within 0.3 eV can differ, since a flatter band nearby can outweigh that state.", "These states are calculated without spin–orbit coupling, which would split Rb 4p.", "The remaining notes are on the crystal's structure and ground state.", "The gap in r²SCAN is typically 20 to 30% too narrow, by our tests."], "caution": "Some of these results are doubtful; see the notes after them.", "structure": {"cell": {"a": 7.314, "c": 11.61}, "sites": [["Rb", "3c", 0.5, 0, 0], ["Li", "6i", 0.1345, 0.269, 0], ["B", "3b", 0, 0, 0.5], ["B", "6f", 0.5, 0, 0.2946], ["H", "12k", 0.0395, 0.1524, 0.7739], ["H", "12k", 0.0769, 0.4226, 0.3091], ["H", "12k", 0.1403, 0.507, 0.9011]], "relaxed_in": "r²SCAN", "starting_structure": "a calculated one from the Materials Cloud three-dimensional crystals database, as copied in the data set Massive Atomic Diversity"}, "values": {"filled_shells": {"Rb 4p": {"electrons_per_atom": 6.0, "centre_eV": -8.32, "lower_mark_eV": -8.4, "upper_mark_eV": -7.9}, "B 2p": {"electrons_per_atom": 2.9, "centre_eV": -0.93, "lower_mark_eV": -1.9, "upper_mark_eV": -0.3}, "H 1s": {"electrons_per_atom": 1.0, "centre_eV": -2.15, "lower_mark_eV": -6.4, "upper_mark_eV": -0.3}}, "shares_within_0.3_eV_of_the_valence_band_top_percent": {"H 1s": 51, "B 2p": 48, "the rest": 1}, "shares_within_0.3_eV_of_the_conduction_band_bottom_percent": {"H 1s": 9, "B 2p": 9, "the rest": 82}, "shares_of_the_highest_filled_state_percent": {"H 1s": 54, "B 2p": 46, "the rest": 1}, "shares_of_the_lowest_empty_state_percent": {"H 1s": 8, "B 2p": 7, "the rest": 85}}, "ground_state": {"method": "r²SCAN", "program": "our DFT code", "energy_above_hull_meV_per_atom": 7, "magnetic_order": "none"}, "notes_on_the_results": {"notes": ["The highest energy at which Rb 4p holds most of the states is −8.21 eV, and the next band begins 1.00 eV above that.", "The rest of the states lies in shells that aren't named, such as most elements' outer s, or in no orbital, as between the atoms. At the conduction-band bottom it is so large that the named shells are a poor description. Most metals' empty p shells aren't projected on, so their neighbours' counts and shares take in part of that weight."]}, "run_times": {"this_property": ["Our DFT code, r²SCAN single point with density of states (54 atoms, 48 k-points, 405-point k-mesh for the density of states): 35 s on 16 vCPUs (AMD EPYC)."]}}